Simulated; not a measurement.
{"formula": "BaPd(IO3)4", "space_group": "P1", "property": "an insulator's quasiparticle gap, as photoemission measures it", "method": {"name": "G₀W₀, starting from the crystal as relaxed in r²SCAN", "program": "dft", "settings": {"start": "HSE06"}, "as_run": ["G₀W₀ from HSE06, by the DFT code, on the structure that r²SCAN relaxed in the DFT code, with the screening's full dependence on frequency and without spin–orbit coupling or phonons."], "by_quantity": ["band gap, least direct gap: G₀W₀ from HSE06"], "in_general": "One step of many-body perturbation theory corrects a starting functional's band edges for screened exchange and correlation. Excitons, phonons and spin–orbit coupling, which usually lower absorption edges, are left out. Started from r²SCAN it averaged 0.1 eV above 24 simple solids' measured gaps, and started from HSE06 0.3, scattering by 0.2. Those tests extrapolated the basis, where this calculation takes the DFT code's correction for it, and their errors needn't hold where compact d or f levels form a band edge. The DFT code calculates the quasiparticle levels. Our own scripts extrapolate them in k-points, apply the DFT code's correction for the incomplete basis, interpolate the corrections onto the crystal's denser bands, and for heavy atoms may estimate spin–orbit coupling from its effect in r²SCAN."}, "notes": ["G₀W₀ from HSE06, by the DFT code, on the structure that r²SCAN relaxed in the DFT code, with the screening's full dependence on frequency and without spin–orbit coupling or phonons."], "caution": "Some of these results are doubtful; see the notes after them.", "structure": {"cell": {"a": 5.835, "b": 7.374, "c": 8.109, "alpha": 105.35, "beta": 94.36, "gamma": 112.66}, "sites": [["Ba", "1a", 0.0008, 0.0003, 0.0003], ["Pd", "1a", 0.2191, 0.9977, 0.4747], ["I", "1a", 0.3011, 0.6928, 0.6898], ["I", "1a", 0.3075, 0.6432, 0.1739], ["I", "1a", 0.6111, 0.3441, 0.848], ["I", "1a", 0.6823, 0.308, 0.3425], ["O", "1a", 0.0326, 0.3955, 0.0943], ["O", "1a", 0.0801, 0.7809, 0.5928], ["O", "1a", 0.111, 0.7894, 0.2356], ["O", "1a", 0.1692, 0.697, 0.8862], ["O", "1a", 0.2919, 0.2109, 0.7066], ["O", "1a", 0.3401, 0.2131, 0.3528], ["O", "1a", 0.424, 0.6436, 0.3865], ["O", "1a", 0.483, 0.3109, 0.0417], ["O", "1a", 0.5765, 0.9396, 0.774], ["O", "1a", 0.6306, 0.6018, 0.8781], ["O", "1a", 0.688, 0.0639, 0.2283], ["O", "1a", 0.8121, 0.3393, 0.5637]], "relaxed_in": "r²SCAN", "starting_structure": "a measured one from the Crystallography Open Database"}, "values": {"band_gap_by_G₀W₀_from_HSE06_in_eV": 5.02, "least_direct_gap_by_G₀W₀_from_HSE06_in_eV": 5.1, "excess_of_the_least_direct_gap_over_the_band_gap_by_G₀W₀_from_HSE06_in_eV": 0.08}, "notes_on_the_results": {"notes": ["Band gap by G₀W₀: 5.02 eV, indirect, from the zone-boundary point k = (0, 0, 0.5) to the zone-boundary point k = (0.5, 0, −0.5). The least direct gap is 5.10 eV, at the zone-boundary point k = (0.5, 0, −0.5). Here k is in the reciprocal axes of the conventional cell.", "In HSE06, G₀W₀'s two edge states lie 3.86 eV apart. With bare exact exchange in place of HSE06's exchange and correlation they would lie 12.8 eV apart, so screening takes back 7.8 eV. The quasiparticles' weights Z are 0.78 at the top and 0.80 at the bottom.", "Convergence: 18 k-points, with the screening and the empty bands cut off at 100 eV, give an unconverged 4.92 eV between the final edge states. Extrapolating the mesh, from 8 and 18 points, changes that by −0.01 eV. The DFT code's own correction for the incomplete basis, taken from two further runs on that finer mesh, one without it and one with it and with the program's own choice of bands and screening cutoff, changes those states' separation by +0.10 eV. An edge lies between the mesh's points, where the correction is interpolated. The numerical error is about ±0.25 eV, mostly from the basis. That error's share from the basis isn't measured for this crystal, but is taken as 40% of the correction, and at least 0.25 eV.", "The compact d levels of Pd converge very slowly with the basis in GW, so where they form a band edge, the gap rests on the DFT code's correction for that basis, and may be off by a few tenths of an eV. But its accuracy isn't established for Pd, where the error may be larger. Spin–orbit coupling narrows r²SCAN's gap by 0.07 eV."], "on_the_method": {"caveats": ["The compact d levels of Pd converge very slowly with the basis in GW, so where they form a band edge, the gap rests on the DFT code's correction for that basis, and may be off by a few tenths of an eV. But its accuracy isn't established for Pd, where the error may be larger.", "An edge lies between the mesh's points, where the correction is interpolated. The numerical error is about ±0.25 eV, mostly from the basis. That error's share from the basis isn't measured for this crystal, but is taken as 40% of the correction, and at least 0.25 eV."], "uncertainty_of_the_calculation": {"band gap": "0.25 eV"}}}, "run_times": {"this_calculation": ["G₀W₀@HSE06 quasiparticle energies with their ground state, 2 runs (18 atoms, 775 bands, 100 eV screening cutoff): 60 s (8 k-points) and 73 s (18 k-points) on 16 vCPUs (AMD EPYC).", "G₀W₀@HSE06 quasiparticle energies without the basis correction, with their ground state (18 atoms, 18 k-points, 775 bands, 100 eV screening cutoff): 4.0 min on 16 vCPUs (Intel Xeon).", "G₀W₀@HSE06 quasiparticle energies with the basis correction, with their ground state (18 atoms, 18 k-points, 484 bands, 101 eV screening cutoff): 12 min on 16 vCPUs (Intel Xeon).", "r²SCAN single point with band energies, 2 runs (18 atoms, 36 k-points): 27 s (bands at 11 k-points) and 28 s (bands at 3 k-points) on 4 vCPUs (Intel Xeon).", "r²SCAN+SOC single point with band energies (18 atoms, 36 k-points, with a search for the band edges over many further k-points): 29 s on 16 vCPUs (AMD EPYC).", "Together these used 5.2 vCPU-hours."]}}